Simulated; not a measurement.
{"formula": "Rb2AgVSe4", "space_group": "Fddd", "property": "refractive index and optical absorption", "method": {"name": "r²SCAN+rVV10 by independent particles, moved to HSE06's gap, without excitons, local fields, phonons or spin–orbit coupling", "program": "dft", "known_error": "In our tests on 54 crystals with direct gaps over 1.2 eV, it missed the refractive index measured below the gap by 3% on average, while Abbe numbers were about a quarter too high, and absorption near the edge was often only half the measured."}, "notes": ["The onsets share the error of HSE06's gap. In our tests on nine compounds of Cu with an early transition metal, HSE06 was usually too wide, by 0.3 eV on average, and in two such oxides of Ag it was within 0.25.", "Coordinates of k are in the reciprocal axes of the conventional cell.", "The remaining notes are on the crystal's structure and ground state.", "r²SCAN+rVV10 puts Cu's and Ag's filled d levels too high, so such a compound's gap is typically 0.6 to 1.1 eV too narrow, and can close."], "caution": "Some of these results are doubtful; see the notes after them.", "values": {"refractive_index_at_long_wavelengths": 2.38, "electronic_permittivity": 5.66, "refractive_index_at_589_nm": 2.87, "refractive_index_at_589_nm_by_polarisation": {"along a": 2.94, "along b": 2.92, "along c": 2.74}, "birefringence_at_long_wavelengths": 0.142, "birefringence_at_589_nm": 0.2, "abbe_number": null, "onset_of_direct_absorption_at_1_per_μm_eV": 2.13, "onset_above_band_gap_eV": 0.16, "onset_of_direct_absorption_at_10_per_μm_eV": 2.37, "direct_absorption_at_589_nm_per_μm": 0.49, "efficiency_of_an_ideal_solar_cell_0.5_μm_thick_by_direct_absorption_percent": 18.0}, "structure": {"origin_choice": 2, "cell": {"a": 5.973, "b": 13.63, "c": 23.677}, "sites": [["Rb", "16g", 0.125, 0.125, 0.4429], ["Ag", "8a", 0.125, 0.125, 0.125], ["V", "8b", 0.125, 0.125, 0.625], ["Se", "32h", 0.0843, 0.2745, 0.9327]], "relaxed_in": "r²SCAN+rVV10", "starting_structure": "a measured one from the Crystallography Open Database"}, "ground_state": {"method": "r²SCAN+rVV10", "program": "dft", "energy_above_hull_meV_per_atom": 0, "magnetic_order": "none"}, "notes_on_the_results": {"notes": ["Every transition is moved up by 0.71 eV, which makes the least direct gap 2.10 eV, as in HSE06. The band gap in HSE06 is 1.97 eV, and without phonons nothing is absorbed between the two.", "The transition across r²SCAN+rVV10's least direct gap, at a point near k = (0.49, 0, 0), is weak: its Kane energy 2|p|²/m is 0.15 eV, as a mean over polarisations (0.00 along a, 0.44 along b and 0.00 along c). The first transition at that point whose mean Kane energy is 1 eV or more lies 0.96 eV higher.", "Some polarisation reaches 1 per μm at 2.10 eV, and at 2.33 eV all of them do, a spread of 0.24 eV. By axis, it is first reached at 2.33 eV along a, 2.10 eV along b and 2.20 eV along c.", "Up to 9 eV, the mean ε₂, smoothed, has peaks of 5.1 at 3.0 eV, 5.5 at 3.9 eV, 6.4 at 4.6 eV and 4.2 at 6.5 eV.", "Light of 589 nm lies above the direct gap, so the index there is the real part of a complex one, which we haven't tested and which can change fast with the wavelength. The mean index rises by 0.2562 from 656 to 486 nm, for an Abbe number of 7.3, which doesn't count, since the crystal absorbs at or near those wavelengths.", "Sunlight (AM1.5G) offers 15.2 mA/cm² above the band gap of 1.97 eV, of which a film 500 nm thick on a mirror, with no reflection at its front, absorbs 11.8 by direct transitions. With only the radiative loss of a perfect absorber with that gap, a film's efficiency would be 18.0%."]}, "run_times": {"this_property": ["HSE06 single point with band energies (16 atoms, 40 k-points, bands at 3 k-points): 69 s on 32 vCPUs (AMD EPYC).", "r²SCAN+rVV10 single point with independent-particle optics, 2 runs (16 atoms, 40 k-points): 60 s (1 k-point for the optics, 36 empty bands) and 15 min (95 empty bands) on 4 vCPUs (AMD EPYC).", "Together these used 1.7 vCPU-hours."]}}